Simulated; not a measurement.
{"formula": "Cu11Mn13O32", "space_group": "C2/m", "property": "magnetic ground state among collinear orders", "method": {"name": "r²SCAN+U (U = 1.7 eV on Mn)", "program": "dft", "known_error": "On oxides and halides with a U in our tests, it told rightly whether a magnet has a net moment or is an antiferromagnet in 158 of 184, missed measured ordered moments by 0.3 μB on average, and gave an order to 10 of 11 that really have none. Its competing phases and elements may have used any of our builds. Put on one zero, their energies agreed within 0.13 meV per atom in nine of ten, but about one magnetic run in fifty ended in another state."}, "notes": ["The moments are spins alone, and a site's is that within a sphere whose radius is about 0.4 of its atom's shortest bond.", "A label such as Cu1 counts that element's sites, in the structure's order.", "The polarisation is averaged over about 0.1 eV.", "r²SCAN binds monovalent Cu in oxides too weakly against divalent Cu and the metal, by about 0.1 eV for each Cu atom in our test against measurement. So it makes Cu₂O unstable against CuO and Cu, though the real one is stable."], "caution": "Some of these results are doubtful; see the notes after them.", "values": {"magnetic_order": "ferrimagnetic", "kind_of_order_is_decided_in_this_method": false, "net_moment_μB_per_formula_unit": 38.0, "magnetisation_T": 0.77, "site_moments_μB": {"Cu1": -0.69, "Cu2": -0.38, "Cu3": -0.41, "Cu4": -0.39, "Cu5": -0.75, "Cu6": -0.36, "Mn1": 3.4, "Mn2": 3.41, "Mn3": 3.4, "Mn4": 2.93, "Mn5": 2.92, "O3": -0.11, "O4": -0.15, "O8": -0.15, "O9": -0.17, "O10": -0.16, "O11": -0.08, "O12": -0.17}, "spin_polarisation_at_fermi_level_percent": 100, "whole_band_gap_of_the_insulating_spin_eV": 1.98, "list_of_orders": [{"order": "the ground state's order (spins opposed in all of the Cu1–Mn2 pairs at 2.87 Å, all of the Cu5–Mn3 pairs at 2.88 Å, all of the Cu5–Mn1 pairs at 2.88 Å, none of the Mn2–Mn4 pairs at 2.96 Å and all of the Cu5–Mn5 pairs at 2.97 Å)", "energy_meV_per_magnetic_atom": -48}, {"order": "spins opposed in none of the Cu1–Mn2 pairs at 2.87 Å, all of the Cu5–Mn3 pairs at 2.88 Å, all of the Cu5–Mn1 pairs at 2.88 Å, all of the Mn2–Mn4 pairs at 2.96 Å and all of the Cu5–Mn5 pairs at 2.97 Å", "energy_meV_per_magnetic_atom": -30}, {"order": "spins opposed in all of the Cu1–Mn2 pairs at 2.87 Å, all of the Cu5–Mn3 pairs at 2.88 Å, none of the Cu5–Mn1 pairs at 2.88 Å, none of the Mn2–Mn4 pairs at 2.96 Å and all of the Cu5–Mn5 pairs at 2.97 Å (0.3 to 0.8 μB on only 9/11 of the Cu)", "energy_meV_per_magnetic_atom": -19.8}, {"order": "parallel spins on Cu1, Cu5, Mn1, Mn2, Mn3, Mn4 and Mn5 with Cu2, Cu3, Cu4 and Cu6 opposed", "energy_meV_per_magnetic_atom": 0}]}, "structure": {"cell": {"a": 10.393, "b": 5.778, "c": 19.392, "beta": 97.07}, "sites": [["Cu", "2a", 0, 0, 0], ["Cu", "4i", 0.1026, 0, 0.2841], ["Cu", "4i", 0.1487, 0, 0.4679], ["Cu", "4i", 0.3506, 0, 0.0337], ["Cu", "4i", 0.3746, 0, 0.6246], ["Cu", "4i", 0.4029, 0, 0.2189], ["Mn", "2d", 0, 0.5, 0.5], ["Mn", "4i", 0.1243, 0, 0.8757], ["Mn", "4i", 0.2502, 0, 0.7494], ["Mn", "8j", 0.1248, 0.249, 0.1246], ["Mn", "8j", 0.1246, 0.25, 0.6248], ["O", "4i", 0.0702, 0, 0.1811], ["O", "4i", 0.0674, 0, 0.6803], ["O", "4i", 0.1838, 0, 0.0707], ["O", "4i", 0.1825, 0, 0.5696], ["O", "4i", 0.3196, 0, 0.9312], ["O", "4i", 0.3171, 0, 0.43], ["O", "4i", 0.43, 0, 0.8193], ["O", "4i", 0.4326, 0, 0.32], ["O", "8j", 0.0416, 0.271, 0.4328], ["O", "8j", 0.0439, 0.2287, 0.9297], ["O", "8j", 0.2047, 0.2253, 0.8184], ["O", "8j", 0.2089, 0.2712, 0.3174]], "relaxed_in": "r²SCAN+U (U = 1.7 eV on Mn)", "starting_structure": "a calculated one from the Materials Project"}, "ground_state": {"method": "r²SCAN+U", "program": "dft", "energy_above_hull_meV_per_atom": 20}, "notes_on_the_results": {"notes": ["By their coarse meshes of k-points, the list's energies can be several meV off.", "Spins are opposed in all of the Cu1–Mn2 pairs at 2.87 Å and in none of the Mn4–Mn4 pairs at 2.88 Å.", "This is the lowest state found from 86 collinear starts. The list's distances and energies, per magnetic atom, are from rougher runs with fewer k-points, on one structure close to the final one. With the two compared states relaxed and with the full k-points, this state lies 36 meV per magnetic atom below the state whose large Cu and Mn spins are parallel. The list leaves out further states, from −13.7 up. The atoms that count as magnetic here are 3/11 of the Cu and all of the Mn.", "The electrons with a U may settle in several states, and this is the lowest that a search found in this cell.", "It is a half-metal, with its gap in the minority spin.", "The crystal comes out as a metal with its U, which suits insulators: a U favours moments, and an order of charges or orbitals that would open a gap can be missed."]}}